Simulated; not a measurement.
{"fragment": "Ru(cyclo[C(CH2)CHCHCHCH])(MeCp)", "formula": "RuC12H13", "abbreviations": {"MeCp": "methylcyclopentadienyl, C6H7"}, "face": "Ru(0001)", "about": "Part of a network of reactions for the thermal atomic layer deposition of Ru on itself. The slab was cut from the crystal at rev-vdW-DF2's lattice (a = 2.711, c = 4.276 Å), and is 6.4 Å thick, with its lowest 50% of atoms held. In rev-vdW-DF2's tests of this slab with Cl, CO and an adatom, a finer k-mesh than the energies' moved an energy of adsorption by up to 0.01 eV (0.5%), a wider cell (where the site was the same) by 0.01 eV (0.6%), and more held layers by 0.07 eV (3.3%), where the percentages are of those energies' mean size.", "method": "Plane-wave PAW DFT. rev-vdW-DF2 made the structures and vibrations, from starts that learned potentials proposed, and r²SCAN+rVV10, optB88-vdW and RPBE are single points on those structures. optB88-vdW is close kin to rev-vdW-DF2, so their agreement shows little, and RPBE has no dispersion, so it binds large fragments too weakly. A star marks what is adsorbed. Each fragment is alone in its cell on a clean face, where a film that grows is crowded and rough. Energies are electronic, with no zero-point energy unless they say so. The slab is Ru100, with its lowest 50 atoms held, in a cell of 1.59 nm² by 25 Å, with a dipole correction. Its k-mesh is 2×2 shifted for structures and 3×3 shifted for energies, which are extrapolated from a Gaussian smearing of 0.2 eV. Each energy had a search for lower electronic states. rev-vdW-DF2's also tested for a magnet, and the other methods have spin only where it found one. Free molecules and solids were relaxed in rev-vdW-DF2 too, in cells and meshes of their own, and each method has one cutoff for them and the slab. Atoms count as bonded within 1.22 times the sum of their covalent radii plus 0.1 Å, and hollows of different stacking aren't told apart. Wavenumbers are with the slab held still, so by the reduced mass the stretch of a bond to one of its atoms is too low, by up to about half where that atom is much the lighter.", "search": "The learned potential PET-MAD relaxed 112 starts, which were made by docking it at random sites. It then tried 96 changes to the lowest. Another learned potential relaxed 144 more starts. DFT relaxed 4 of the proposed structures.", "known_errors": ["Against 9 binding energies of H, O and small molecules on Ru, Rh and Ir, derived from measurements, the mean absolute error was 0.33 eV (29% of the mean size) in rev-vdW-DF2, 0.49 (43%) in r²SCAN+rVV10, 0.33 (29%) in optB88-vdW and 0.29 (25%) in RPBE. In rev-vdW-DF2, all of them were too strong. RPBE's error is mostly that of NH₃ and two alkanes, which it binds too weakly or not at all. In rev-vdW-DF2, 7 differences between them of over 0.2 eV (0.61 on average) were 25% off, and 100% had the right sign. So rev-vdW-DF2 missed our pass mark (0.2 eV and 25%, with differences under 50% off and 85% right in sign). Trends between faces are barely tested. No measured case had a halogen, a precursor or a large ligand, or was on Mo or a compound.", "In all 26 whole reactions that were checked against tabulated enthalpies (of metal halides, carbonyls and RuO₄), all four methods put the way from the gaseous precursor to the film too far uphill, by a mean 1.6 to 1.9 eV a molecule (47% to 57% of the mean size). Their spread doesn't show this error, and how it's shared among the steps is unknown.", "A random 75 early fragments were searched again, about three times as hard and from another seed. In rev-vdW-DF2 that found a state over 0.1 eV lower (3% of a mean formation energy) in 6 of them, by at most 0.8 eV. The larger ones among them had had about 50 to 65 starts on PET-MAD, where later ones have 112."], "first_starts_that_became_something_else_on_PET-MAD": {"Ru(cyclo[C(CH2)CHCHCHCH])(cyclo[C(CH3)CCCHCH])* + 2 H*": 1, "Ru(cyclo[C(CH2)CHCCHCH])(MeCp)* + H*": 1, "Ru([C]1[CH][CH]2[CH2][CH]2[CH]1)(MeCp)*": 1, "Ru(cyclo[C(CH2)CCHCHCH])(MeCp)* + H*": 1}, "formation_energy_eV": {"reaction": "Ru(solid) + 12 CH4(g) → Ru(cyclo[C(CH2)CHCHCHCH])(MeCp)* + 17.5 H2(g)", "rev-vdW-DF2": 10.23, "r²SCAN+rVV10": 11.4, "optB88-vdW": 10.37, "RPBE": 14.32, "range": "4.09 eV, 35% of their mean size (1.17 eV without RPBE)", "signs": "agree"}, "in_rev-vdW-DF2": {"bonded": "Ru to 3 Ru; C to 1 Ru (×6)", "bonds_to_the_slab_Å": {"Ru1–Ru(s)": [2.56, 2.58, 2.95], "C2–Ru(s)": [2.21], "C5–Ru(s)": [2.54], "C6–Ru(s)": [2.17], "C8–Ru(s)": [2.28], "C10–Ru(s)": [2.16], "C12–Ru(s)": [2.14]}, "own_bonds_Å": {"C2–C5": 1.43, "C5–C6": 1.46, "C6–C8": 1.43, "Ru1–C10": 2.32, "C8–C10": 1.49, "Ru1–H11": 1.85, "C10–H11": 1.16, "C5–C12": 1.47, "C10–C12": 1.5, "Ru1–C18": 2.24, "C14–C18": 1.49, "Ru1–C19": 2.23, "C18–C19": 1.44, "Ru1–C21": 2.22, "C19–C21": 1.43, "Ru1–C23": 2.2, "C21–C23": 1.43, "Ru1–C25": 2.21, "C18–C25": 1.43, "C23–C25": 1.44}, "bader_charge_e": -0.3, "bader_charges_e": {"Ru1": 0.39, "C2": -0.15, "C5": -0.07, "C6": -0.12, "C8": -0.13, "C10": -0.22, "C12": -0.13, "C14": 0.04, "C18": -0.06, "C19": -0.11, "C21": -0.08, "C23": -0.1, "C25": -0.11}, "work_function_eV": {"clean": 5.29, "with_it": 4.01}, "d_band_centre_of_the_bonded_atoms_when_clean_eV": -1.46, "largest_move_of_a_slab_atom_Å": 0.16, "wavenumbers_cm-1": "36 42 70 83 106 120 138 162 165 191 205 305 311 320 335 345 363 374 390 423 543 549 571 600 608 631 688 720 764 779 790 793 809 819 843 849 874 886 895 910 915 957 960 1000 1002 1009 1019 1041 1105 1166 1187 1210 1213 1224 1279 1326 1330 1354 1365 1366 1369 1423 1430 1436 1457 2369 2922 2980 2992 3018 3019 3045 3067 3067 3082 3108 3118 3146", "structure_Å": "Ru1 0.00 0.00 2.21; C2 -4.66 3.67 2.25; H3 -5.39 2.92 2.56; H4 -4.83 4.66 2.67; C5 -3.30 3.24 2.15; C6 -2.15 4.14 2.16; H7 -2.21 5.16 2.54; C8 -0.95 3.36 2.07; H9 0.03 3.71 2.40; C10 -1.30 1.91 2.08; H11 -0.79 1.46 3.02; C12 -2.81 1.85 2.10; H13 -3.32 1.08 2.68; C14 2.91 0.06 3.88; H15 3.42 -0.38 4.75; H16 2.88 1.15 4.02; H17 3.52 -0.15 2.99; C18 1.54 -0.51 3.75; C19 1.18 -1.70 3.04; H20 1.87 -2.35 2.50; C21 -0.22 -1.96 3.23; H22 -0.78 -2.80 2.83; C23 -0.75 -0.92 4.06; H24 -1.78 -0.83 4.40; C25 0.35 -0.04 4.39; H26 0.29 0.85 5.02; Ru(s) -1.82 -0.86 0.04; Ru(s) 0.93 -0.83 -0.03; Ru(s) -0.45 1.48 0.14; Ru(s) -4.57 3.88 0.05; Ru(s) -1.77 3.96 0.03; Ru(s) -3.18 1.52 0.01"}, "notes_on_the_results": {"doubts": ["It has a ring that lies on the slab, and holds its Ru by only one carbon, so it's well on the way to splitting."]}, "run_times": ["a search for a fragment's poses with the learned potential PET-MAD (126 atoms): 1,018 s on 16 vCPUs (AMD EPYC).", "relaxations with a learned potential, and not DFT (126 atoms): 35 s on one shared H100.", "rev-vdW-DF2 relaxation of a slab, 5 runs (100 to 126 atoms): 82 to 1,007 s each on 16 vCPUs (AMD EPYC, Intel Xeon).", "rev-vdW-DF2 single point on a slab, with a search for lower electronic states, 3 runs (100 to 126 atoms): 47 to 848 s each on 16 vCPUs (AMD EPYC).", "r²SCAN+rVV10 single point on a slab, with a search for lower electronic states, 2 runs (100 to 126 atoms): 266 to 2,791 s each on 16 vCPUs (AMD EPYC, Intel Xeon).", "optB88-vdW single point on a slab, with a search for lower electronic states, 2 runs (100 to 126 atoms): 78 to 374 s each on 16 vCPUs (AMD EPYC, Intel Xeon).", "RPBE single point on a slab, with a search for lower electronic states, 2 runs (100 to 126 atoms): 54 to 93 s each on 16 vCPUs (AMD EPYC).", "rev-vdW-DF2 force constants of an adsorbate by finite differences in the DFT code, 5 runs (126 atoms): 1,184 to 3,632 s each on 16 vCPUs (AMD EPYC, Intel Xeon)."]}